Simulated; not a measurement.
{"material": "amorphous Ni₆₃Ti₂₁P₁₆", "nominal_atomic_percent": {"Ni": 63.0, "P": 16.0, "Ti": 21.0}, "how_its_cells_were_made": "The learned potential PET-MAD-S 1.6 cooled 6 melts of about 100 atoms (starting temperature 1600 to 1800 K) at 18 to 20 K/ps, with its pressure corrected to DFT's, to 45% of their starting temperature, and then to 300 K in a few ps. VASP, in r²SCAN at one k-point, without spin, then relaxed each glass's atoms and volume at 0 K. So fast a quench leaves more disorder than a real glass has, and the composition may really crystallise or unmix.", "cells": 6, "density": {"method": "The volume that VASP's r²SCAN gave after the learned potential's quench.", "known_error": "Against 31 measured amorphous metals it was 3% high on average, and its root-mean-square error in a change was 9%.", "g_per_cm3": 7.28}, "resistivity": {"method": "Calculated by the Kubo–Greenwood formula, in r²SCAN without spin, by our plane-wave PAW DFT code, at 500 eV on a shifted 3×3×3 mesh. The formula's delta function is broadened to a half-width of 0.1 eV at 1/e of its height. The cells' conductivities are averaged over the axes and then over the cells. The structure is VASP's relaxed one, with no thermal motion, so the temperature enters only by the Fermi function. Spin–orbit coupling, localisation beyond the cell, and a real sample's impurities, voids and surfaces are left out.", "known_error": "It narrowly missed our bar on 93 measured amorphous metals with under 40% of Mn, Fe and Co. It was about 10% low on average, and the root-mean-square error of the logarithm was 26% (32% among films), against 53% for one constant. By a split made afterwards, the 71 that are based on transition metals give 21% against 28%, with 83% of clearly different pairs in the right order, where our bar is 85%. All ten that measure over 300 µΩ cm came out at 0.4 to 0.7 of that. Only one of the 93 held nitrogen, and none was a boride or phosphide of an early transition metal.", "numerical_tests": "In tests on other cells, a 4×4×4 mesh moved seven resistivities by −2 to +7%. In PBEsol, 200 atoms moved three glasses' by about 1%, and raised a better conductor's by 19%. Our own sum on VASP's matrix elements agreed within 3% in three cells, in r²SCAN and PBEsol.", "cautions": ["Some of these results are doubtful; see the notes after them."], "at_300_k_microohm_cm": 186.0, "its_standard_error_over_the_cells": 6.0, "by_cell_microohm_cm": {"1": 179.0, "2": 204.0, "3": 209.0, "4": 180.0, "5": 168.0, "6": 183.0}, "at_other_broadenings_microohm_cm": {"0.05 eV": 191.0, "0.2 eV": 183.0, "0.4 eV": 177.0}, "notes_on_the_results": {"cautions": ["In cell 2, the program found no broadening at which the conductivity is level at 300 K.", "Among the checked alloys that were calculated at 100 to 200 µΩ cm, one constant did as well as this method (22%), so a small difference from another such alloy may not be real."]}}, "thermal_conductivity": {"method": "The electrons' part is from the same Kubo–Greenwood sums, in r²SCAN without spin, by our plane-wave PAW DFT code. The vibrations' part is by the harmonic theory of Allen and Feldman, in r²SCAN without spin, by our plane-wave PAW DFT code. That relaxed the atoms of cells 1 and 2 again, and found the force constants by perturbation theory, at 500 eV and Γ with the levels smeared by 0.2 eV. They were interpolated to 4×4×4 wavevectors, and the theory's delta function was given a standard deviation of 0.66 meV. The structure is frozen at every temperature. Anharmonicity and the long free paths of sound waves are left out.", "known_error": "It failed our check on 17 totals from laboratories, with a root-mean-square error of the logarithm of 44%, against 42% for a guess from one resistivity for all. Without one paper's three Fe–Sn films, whose values are indirect, those are 27 and 39%. By a split made afterwards, the seven non-magnetic ones, all bulk glasses of Zr or Pd, give 9 and 15%, but are too few to judge by. The electrons' part has the resistivity's error. In five non-magnetic glasses the vibrations' part was 0.4 to 0.8 of what the measured total leaves after the Wiedemann–Franz law. Only room temperature was compared.", "total_at_300_k_w_per_m_k": 4.74, "electrons_part_at_300_k_w_per_m_k": 3.93, "their_lorenz_number_v2_per_k2": 2.43e-08, "vibrations_part_at_300_k_w_per_m_k": 0.81, "total_by_temperature_w_per_m_k": {"100 K": 1.88, "150 K": 2.67, "200 K": 3.39, "250 K": 4.07, "300 K": 4.74, "400 K": 6.05, "500 K": 7.37, "600 K": 8.69}}, "thermopower": {"method": "The same Kubo–Greenwood sums, in r²SCAN without spin, by our plane-wave PAW DFT code.", "known_error": "It isn't converged in the mesh or the broadening, and halving or doubling that flipped its sign in about a third of 270 alloys. In three papers' nine glasses, eight of them based on Ca or Ga, its sign was right, and its root-mean-square error was 4 µV/K, against 6 for guessing zero. It didn't follow their changes with composition.", "at_300_k_microvolt_per_k": 3.8, "its_standard_error_over_the_cells": 2.0, "at_other_broadenings_microvolt_per_k": {"0.05 eV": 3.0, "0.2 eV": 2.1}}, "density_of_states": {"method": "Our sums over the same levels, in r²SCAN without spin, by our plane-wave PAW DFT code, each broadened by exp(−x²/s²) with s = 0.15 eV, and counting both spins.", "known_error": "It wasn't checked against measurements. A measured Sommerfeld coefficient is larger than the bare one, by the electrons' coupling to vibrations and spins.", "at_the_fermi_level_per_ev_and_atom": 0.67, "bare_sommerfeld_coefficient_mj_per_k2_and_mole_of_atoms": 1.6, "by_depth_below_the_fermi_level_per_ev_and_atom": {"0.5 eV": 0.99, "1 eV": 1.54, "1.5 eV": 1.91, "2 eV": 1.84, "2.5 eV": 1.82, "3 eV": 1.84, "3.5 eV": 1.5, "4 eV": 0.95, "4.5 eV": 0.4, "5 eV": 0.33, "5.5 eV": 0.42, "6 eV": 0.37, "6.5 eV": 0.32, "7 eV": 0.29, "7.5 eV": 0.26, "8 eV": 0.12}}, "thermodynamics": {"method": "Our harmonic sums over the modes of cells 1 and 2, in r²SCAN without spin, by our plane-wave PAW DFT code, at constant volume and with no part for electrons or spins.", "known_error": "They weren't checked against measurements. They leave out anharmonicity, expansion, the glass transition and the configurational entropy.", "heat_capacity_j_per_g_k": {"100 K": 0.249, "150 K": 0.34, "200 K": 0.39, "250 K": 0.418, "300 K": 0.435, "400 K": 0.454, "500 K": 0.463, "600 K": 0.468}, "vibrational_entropy_at_300_k_j_per_k_and_mole_of_atoms": 28.7, "zero_point_energy_mev_per_atom": 39.4}, "run_times": ["r²SCAN ground state and Kubo–Greenwood sums in our DFT code, 6 runs (100 atoms): 193 to 209 s each on 16 vCPUs (AMD EPYC).", "r²SCAN relaxation, perturbation theory and Allen–Feldman sums in our DFT code, 2 runs (100 atoms): 689 to 803 s each on 16 vCPUs (AMD EPYC)."]}